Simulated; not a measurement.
{"formula": "Rb3AmP2S8", "space_group": "P2_1", "property": "orbital make-up of the electronic states", "method": {"name": "r²SCAN+rVV10, with Löwdin's projections of the states", "program": "our DFT code", "known_error": "In our tests on 61 crystals, our DFT code and VASP agreed within 0.05 eV on a centre and 1 point on a share nine times in ten, but another choice of orbitals often changes a share by 10 to 60% of itself, and typically moves a centre by 0.1 eV, or by 0.3 for an early metal's d and 0.7 for a metal's p."}, "notes": ["Our DFT code projects the states on free atoms' orbitals, made orthogonal by Löwdin's method, and our own script averages over energy, so counts and shares are approximate.", "A shell's centre is the mean energy of the middle 80% of its filled states, over all its element's atoms, and its marks are the means around their 10% and 90% points. Its count includes its share of the bonds, so a formally empty shell has one too.", "Energies are from the valence-band top, and states are counted down to −12 eV, or −17 for Rb 4p, Am 6d, P 3p and S 3p. A shell may have gaps between its marks, so its centre is a mean and needn't be a level. Weight in a distant band can pull a mark far out, and the centre too.", "In reality the 5f states of Am are much changed by spin–orbit coupling and by correlation, which are left out, so their figures are only a rough guide.", "The shares of the highest filled and the lowest empty state are means over any states that are degenerate with them. Those within 0.3 eV can differ, since a flatter band nearby can outweigh that state.", "The rest of the states lies in shells that aren't named, such as most elements' outer s, or in no orbital, as between the atoms. Most metals' empty p shells aren't projected on, so their neighbours' counts and shares take in part of that weight.", "The d shell of Am is wide enough to take in part of the neighbours' states, so its weight in the filled states can be too high.", "These states are calculated without spin–orbit coupling, which would split Rb 4p.", "The remaining notes are on the crystal's structure and ground state.", "Nearly all the compounds of Am from which the hull is built are copies of like elements' compounds, so a missing competing phase is likelier than usual.", "A partly filled 5f shell has several states in r²SCAN, and a calculation can end in one that is up to 0.1 eV per atom above the lowest, with another gap and another ranking of the magnetic orders. In our tests against measurement, r²SCAN bound trivalent americium too weakly, by about 0.8 eV for each Am atom, and tetravalent by 0.4. So it can make americium divalent where it really isn't.", "The ground state's moments on americium are the spins alone, without the orbital moments that spin–orbit coupling brings. In trivalent americium, the usual kind, the orbital moment cancels the spin, so americium may really have no moment.", "r²SCAN puts the filled 5f levels of americium too high and the empty ones too low, so the real gap may be much wider than r²SCAN's.", "r²SCAN+rVV10 can choose the wrong magnetic order, or give one to a crystal that really has none."], "caution": "The crystal's structure or ground state is in some doubt; see the notes after the results.", "values": {"filled_shells": {"Rb 4p": {"electrons_per_atom": 6.0, "centre_eV": -10.34, "lower_mark_eV": -10.5, "upper_mark_eV": -10.0}, "Am 6d": {"electrons_per_atom": 1.9, "centre_eV": null, "lower_mark_eV": null, "upper_mark_eV": -1.2}, "Am 5f": {"electrons_per_atom": 6.3, "centre_eV": -0.81, "lower_mark_eV": -1.7, "upper_mark_eV": -0.3}, "P 3p": {"electrons_per_atom": 2.8, "centre_eV": null, "lower_mark_eV": null, "upper_mark_eV": -4.6}, "S 3p": {"electrons_per_atom": 4.7, "centre_eV": -2.35, "lower_mark_eV": -5.7, "upper_mark_eV": -0.7}}, "shares_within_0.3_eV_of_the_valence_band_top_percent": {"S 3p": 53, "Am 5f": 44, "Am 6d": 1, "the rest": 2}, "shares_within_0.3_eV_of_the_conduction_band_bottom_percent": {"Am 5f": 74, "S 3p": 22, "Am 6d": 2, "the rest": 2}, "shares_of_the_highest_filled_state_percent": {"S 3p": 56, "Am 5f": 41, "Am 6d": 2, "the rest": 2}, "shares_of_the_lowest_empty_state_percent": {"Am 5f": 81, "S 3p": 16, "Am 6d": 2, "the rest": 2}, "other_spins_edge_below_the_valence_band_top_eV": 0.14, "other_spins_edge_above_the_conduction_band_bottom_eV": 1.9, "top_and_bottom_have_opposite_spins": false}, "structure": {"cell": {"a": 9.702, "b": 6.729, "c": 11.322, "beta": 89.63}, "sites": [["Rb", "2a", 0.0986, 0, 0.3464], ["Rb", "2a", 0.138, 0.5056, 0.0872], ["Rb", "2a", 0.341, 0.4934, 0.5686], ["Am", "2a", 0.3915, 0.9835, 0.8453], ["P", "2a", 0.1277, 0.0014, 0.6876], ["P", "2a", 0.404, 0.0222, 0.1624], ["S", "2a", 0.0571, 0.5055, 0.3914], ["S", "2a", 0.1462, 0.7564, 0.7957], ["S", "2a", 0.1578, 0.2468, 0.7921], ["S", "2a", 0.2302, 1.0089, 0.0631], ["S", "2a", 0.2997, 0.9898, 0.5819], ["S", "2a", 0.4, 0.2578, 0.2761], ["S", "2a", 0.4344, 0.575, 0.9509], ["S", "2a", 0.4214, 0.7654, 0.2577]], "relaxed_in": "r²SCAN+rVV10", "starting_structure": "a guess, made by putting other elements into another crystal's structure, with its cell estimated from like compounds, by learned potentials and a fit to DFT's volumes"}, "ground_state": {"method": "r²SCAN+rVV10", "program": "our DFT code", "energy_above_hull_meV_per_atom": 0, "magnetic_order": "ferromagnetic", "kind_of_order_is_decided_in_this_method": false}, "notes_on_the_results": {"notes": ["Part of Am 6d lies far down, among the s bands, which pull its lower mark down to −13.5 eV, and can pull its centre too, which comes out at −4.94 eV, so neither is given as a value.", "Part of P 3p lies far down, among the s bands, which pull its lower mark down to −13.0 eV, and can pull its centre too, which comes out at −7.79 eV, so neither is given as a value.", "The highest energy at which Rb 4p holds most of the states is −10.01 eV, and the next band begins 1.35 eV above that.", "The remaining notes are on the crystal's structure and ground state.", "The magnetic order is undecided, since the lowest states are too close to rank with confidence."]}, "run_times": {"this_property": ["Our DFT code, r²SCAN+rVV10 single point with density of states (28 atoms, 45 k-points, 270-point k-mesh for the density of states, spin-polarised): 10 min on 16 vCPUs (Intel Xeon)."]}}